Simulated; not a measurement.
{"formula": "VMnRu", "space_group": "P3m1", "property": "plasma frequency and Fermi velocity", "method": {"name": "r²SCAN", "program": "The DFT code and BoltzTraP2 26.3.1", "known_error": "In our tests on 28 metals, its plasma frequencies missed the measured ones by 13% in the median and were mostly too high, most of all in the magnets Fe and FeSn, at 1.7 and 2.6 times the measured."}, "notes": ["BoltzTraP2 interpolated the bands from 202 irreducible k-points. The sums over the Fermi surface are at 300 K, without spin–orbit coupling. The plasma frequency is Drude's, unscreened. All electrons are taken to have one mean free path λ, which isn't calculated. Correlations that make electrons heavier are left out.", "These are the figures of the magnetic order that is given, and can change much with that order.", "The remaining notes are on the crystal's structure and ground state.", "r²SCAN can give a metal moments that are too large, or that the real one lacks, and can choose the wrong order.", "r²SCAN's large moments on Mn made several metals' volumes over 5% too large in our tests."], "caution": "The crystal's structure or ground state is in some doubt; see the notes after the results.", "structure": {"cell": {"a": 4.244, "c": 5.17}, "sites": [["V", "1a", 0, 0, 0], ["V", "1b", "1/3", "2/3", 0.3538], ["Mn", "1a", 0, 0, 0.4955], ["Mn", "1c", "2/3", "1/3", 0.6748], ["Ru", "1b", "1/3", "2/3", 0.8509], ["Ru", "1c", "2/3", "1/3", 0.1787]], "relaxed_in": "r²SCAN", "starting_structure": "a calculated one from the Alexandria database"}, "values": {"plasma_frequency_eV": 2.47, "rms_fermi_velocity_1e5_m_per_s": 2.38, "resistivity_times_mean_free_path_1e-16_ohm_m2": 23.0, "lowest_plasma_frequency_eV": 2.4, "highest_plasma_frequency_eV": 2.6, "resistivity_times_mean_free_path_along_best_axis_1e-16_ohm_m2": 20.0, "resistivity_times_mean_free_path_along_worst_axis_1e-16_ohm_m2": 24.8, "spin_polarisation_of_current_percent": 4}, "ground_state": {"method": "r²SCAN", "program": "dft", "energy_above_hull_meV_per_atom": 43, "magnetic_order": "ferrimagnetic"}, "notes_on_the_results": {"notes": ["The plasma frequency is 2.40 eV in the ab plane and 2.60 along c, with a root mean square of 2.47.", "The resistivity times λ is 24.8 × 10⁻¹⁶ Ω m² in the ab plane and 20.0 along c, with a harmonic mean of 23.0.", "The mean plasma frequency is 1.78 eV for the majority spin and 1.71 eV for the minority spin, which add in squares. In these sums the two spins have 0.14 and 0.41 states per eV and atom, with root-mean-square velocities of 3.35 and 1.92 × 10⁵ m/s. With one relaxation time, the current's spin polarisation is 4%, in favour of the majority spin.", "The remaining notes are on the crystal's structure and ground state.", "In its magnetic order, a distortion shifts atoms by up to 0.05 Å, which is averaged out in the structure that is given."]}, "run_times": {"this_property": ["r²SCAN single point with band energies, 7 runs (24 atoms, 288 k-points, spin-polarised): from 71 s (bands at 31 k-points) to 3.3 min (bands at 160 k-points) on 16 vCPUs (AMD EPYC), summing to 18 min.", "BoltzTraP2, band interpolation and Boltzmann transport, 3 runs (24 atoms, 31 bands): from 5 s (202 irreducible k-points) to 6 s (100 irreducible k-points) on 4 vCPUs (AMD EPYC), summing to 17 s.", "Together these used 4.8 vCPU-hours."]}}